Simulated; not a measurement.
{"formula": "Ba4Ag3Ge20", "space_group": "Pm-3n", "property": "relaxed structure and ground state", "method": {"name": "vdW-DF-cx", "program": "VASP 6.6.1", "in_general": "The crystal is relaxed with density functional theory in VASP, a plane-wave PAW code, using vdW-DF-cx, a nonlocal van der Waals functional, with spin. DFT starts from a learned potential's guess (PET-MAD or PET-OMat) where that lies near the starting structure, and from the starting structure too where the guess goes far. A few collinear magnetic orders are tried wherever a moment survives, and the relaxation keeps the starting symmetry unless such an order lowers it. All this is at 0 K, for perfectly ordered crystals, without zero-point energy, spin–orbit coupling or a Hubbard U. VASP gives the energies, forces and stresses, and our own optimiser moves the atoms and the cell, with the stress corrected for the finite cutoff."}, "values": {"volume_Å3_per_atom": 23.51, "density_g_per_cm3": 6.08, "formation_energy_eV_per_atom": -0.31, "band_gap_eV": 0.0, "magnetic_order": "none"}, "structure": {"cell": {"a": 10.827}, "sites": [["Ba", "2a", 0, 0, 0], ["Ba", "6c", 0.25, 0, 0.5], ["Ag", "6d", 0.25, 0.5, 0], ["Ge", "16i", 0.183, 0.183, 0.183], ["Ge", "24k", 0, 0.1155, 0.3081]], "relaxed_in": "vdW-DF-cx", "starting_structure": "a calculated one from the Materials Project", "before_relaxation": {"space_group": "Pm-3n", "cell": {"a": 11.02}, "sites": [["Ba", "2a", 0, 0, 0], ["Ba", "6c", 0.25, 0, 0.5], ["Ag", "6d", 0.25, 0.5, 0], ["Ge", "16i", 0.1829, 0.1829, 0.1829], ["Ge", "24k", 0, 0.1152, 0.3073]]}}, "notes_on_the_results": {"notes": ["Relaxed Ba₄Ag₃Ge₂₀: space group Pm-3n, 54 atoms in the primitive cell, 23.51 Å³ per atom, 6.08 g/cm³", "Neighbours: Ba1 has 20 Ge (8 at 3.43 and 12 at 3.56 Å). Ba2 has 20 Ge (8 at 3.63, 8 at 4.03 and 4 at 4.21 Å) and 4 Ag at 3.83 Å. Ag has 4 Ge at 2.54 Å and 4 Ba at 3.83 Å. Ge1 has 4 Ge at 2.51 Å, 4 Ba (1 at 3.43 and 3 at 4.03 Å) and 3 Ag at 4.03 Å [9 more Ge at 3.96 to 4.07 Å]. Ge2 has 3 Ge (1 at 2.50 and 2 at 2.51 Å), 1 Ag at 2.54 Å and 4 Ba (1 at 3.56, 2 at 3.63 and 1 at 4.21 Å) [11 more Ge at 4.03 to 4.15 Å].", "Formation energy: −0.310 eV per atom, from bcc Ba (space group Im-3m), fcc Ag (space group Fm-3m) and Ge (space group Fd-3m).", "Magnetism: no moments survive from a start with parallel spins.", "Band gap (vdW-DF-cx): none, so it is a metal. The density of states at the Fermi level, averaged over about 0.1 eV, is 0.30 per eV per atom."]}, "run_times": {"this_calculation": ["The learned potential PET-MAD, first guess at the structure, which DFT may not use (54 atoms): 9 s on 4 vCPUs (AMD EPYC).", "VASP, vdW-DF-cx single point, 2 runs (54 atoms): 10 min (4 k-points, spin-polarised, light settings) and 16 min (54 k-points) on 32 vCPUs (AMD EPYC).", "The learned potential PET-OMat, finite-difference Hessian to precondition DFT's relaxation (54 atoms): 10 s on 4 vCPUs (AMD EPYC).", "VASP, vdW-DF-cx relaxation (54 atoms, 3×3×3 k-mesh, 5 steps): 44 min on 32 vCPUs (AMD EPYC).", "VASP, vdW-DF-cx single point with band energies (54 atoms, 54 k-points, bands at 26 k-points): 40 min on 32 vCPUs (AMD EPYC).", "Together these used 59 vCPU-hours."]}}